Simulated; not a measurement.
{"formula": "Ba2SrZn2Ge2", "space_group": "R-3m", "property": "surface energy and work function", "of": {"face": "(0 0 0 1)", "termination": "Ba, with ZnGe at 2.33 Å beneath it as cut"}, "method": {"name": "r²SCAN+rVV10 on a slab", "program": "dft", "known_error": "In our r²SCAN tests, work functions were 0.2 eV too low on average and up to 0.7 (37 faces of 16 crystals), and five elements' mean surface energies within 21% of measurement; compounds' are untested."}, "notes": ["The surface stress is rough: in our test on one face of a metal, it went from 0.8 to 1.9 N/m with the mesh and the thickness.", "Layers, chains or molecules can stay where the learned potential left them, with forces under the limit, so the outer atoms' moves are unsure.", "The cut breaks no bond between nearest neighbours.", "The slab is bare and stoichiometric. A learned potential (PET-OMat) chose its cut and starting positions, from which r²SCAN+rVV10 relaxed it. A reconstruction may have been missed, and no other thickness was tried."], "caution": "Some of these results are doubtful; see the notes after them.", "values": {"surface_energy_J_per_m2": 0.41, "cleavage_energy_meV_per_A2": 51.3, "work_function_eV": 3.05, "tensile_surface_stress_averaged_over_directions_N_per_m": 0.1, "outer_atoms_move_out_from_slab_middle_A": {"Ba": -0.03}}, "structure": {"cell": {"a": 4.357, "c": 40.322}, "sites": [["Ba", "6c", 0, 0, 0.1136], ["Sr", "3a", 0, 0, 0], ["Zn", "6c", 0, 0, 0.389], ["Ge", "6c", 0, 0, 0.2774]], "relaxed_in": "r²SCAN+rVV10", "starting_structure": "a calculated one from the Alexandria database", "slab": {"atoms": 7, "thickness_A": 13.4, "surface_cell": {"a": 4.36, "b": 4.36, "gamma": 120.0}}}, "ground_state": {"method": "r²SCAN+rVV10", "program": "dft", "energy_above_hull_meV_per_atom": 61, "magnetic_order": "none"}, "notes_on_the_results": {"notes": ["Those differ slightly, which adds to the error of any difference between the runs, and can by itself fail a check."]}, "run_times": {"this_property": ["The learned potential PET-OMat, first guess at the structure, which DFT may not use (7 atoms): 6 s on 4 vCPUs (AMD EPYC).", "The learned potential PET-OMat, screening and relaxations of candidate slabs (at most 112 atoms, 13 faces): 2.4 min on 16 vCPUs (Intel Xeon).", "r²SCAN+rVV10 relaxation in a fixed cell (7 atoms, 81 k-points, cell with vacuum, 4 steps): 4 s on 16 vCPUs (AMD EPYC).", "r²SCAN+rVV10 single point (7 atoms, 169 k-points, cell with vacuum): 16 s on 4 vCPUs (AMD EPYC).", "r²SCAN+rVV10 single point (7 atoms, 845 k-points): 23 s on 16 vCPUs (Intel Xeon).", "Together these used 47 vCPU-minutes."]}}